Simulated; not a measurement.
{"formula": "GaS", "space_group": "P-6m2", "property": "point defect", "of": {"defect": "interstitial H"}, "method": {"name": "HSE06 supercell at one k-point, with the atoms held where r²SCAN+rVV10 left them after a search in PBEsol, and corrected for its size", "program": "VASP 6.6.1, with our DFT code for the band gap and the permittivities, and pydefect 0.10.1 for the correction", "known_error": "Hydrogen's levels were 0.09 eV from measured ones on average in eight semiconductors."}, "notes": ["Charges from +1 to −1 were calculated, in a supercell of 56 atoms whose images lie 9.5 Å apart. There, at one mean-value k-point, away from Γ, VASP relaxed 15 defect structures with PBEsol, and then, with r²SCAN+rVV10, the best at each charge that the defect held. A relaxation stops, often at its first step in the second functional, once it is predicted to gain under 4 meV more in the first or 8 meV in the second, and that gain is counted. One that runs out of steps may have up to 50 meV left. The size correction (after Kumagai and Oba) uses a static permittivity of 5.4 to 9.5 by axis.", "Only its likeliest places were calculated, so a lower one may have been missed. Only the nearest neighbours are listed, so longer bonds may be left out.", "The remaining notes are on the crystal's structure and ground state.", "The gap in r²SCAN+rVV10 is typically 20 to 30% too narrow, by our tests."], "structure": {"cell": {"a": 3.58, "c": 15.522}, "sites": [["Ga", "2g", 0, 0, 0.0785], ["Ga", "2h", "1/3", "2/3", 0.4215], ["S", "2g", 0, 0, 0.3525], ["S", "2i", "2/3", "1/3", 0.1475]], "relaxed_in": "r²SCAN+rVV10", "starting_structure": "a calculated one from the Alexandria database"}, "values": {"host_band_gap_eV": 2.4, "stable_charges": [1, -1], "transition_levels": [{"charges": "+1/-1", "above_valence_band_eV": 1.3, "below_conduction_band_eV": 1.1}]}, "ground_state": {"method": "r²SCAN+rVV10", "program": "our DFT code", "energy_above_hull_meV_per_atom": 0, "magnetic_order": "none"}, "notes_on_the_results": {"notes": ["VASP then ran HSE06 on three of the defect's structures and on the perfect cell, with the atoms held. Those are the states that were stable in r²SCAN or might become so, and the hybrid hasn't tested any other charge. The valence-band top is the perfect cell's highest level, moved by r²SCAN's step from its k-point to the true top, and the gap of 2.4 eV is HSE06's by our DFT code.", "As the Fermi level rises through the gap, the defect's charge goes from +1 to −1. (+1/−1) lies 1.30 eV above the valence-band top and 1.10 eV below the conduction-band bottom. It takes more than one electron at once (negative U), and there the charge 0 lies 0.38 eV higher.", "Counting from the valence-band top, the study from r²SCAN+rVV10's energies, in the same gap, has (+1/−1) at 1.19 eV.", "At a charge of +1, it has 1 S at 1.37 Å. At a charge of −1, it has 6 Ga at 2.35 Å."]}, "run_times": {"this_property": ["Our DFT code, r²SCAN single point, 2 runs (8 atoms): 7 s (98 k-points) and 10 s (363 k-points) on 4 vCPUs (AMD EPYC).", "Our DFT code, r²SCAN single point with band energies, 2 runs (8 atoms, 98 k-points): 8 s (bands at 12 k-points) and 11 s (bands at 53 k-points) on 4 vCPUs (AMD EPYC).", "Our DFT code, HSE06 single point with band energies (8 atoms, 98 k-points, bands at 3 k-points): 39 s on 16 vCPUs (AMD EPYC).", "Our DFT code, r²SCAN single point with band energies (8 atoms, 128 k-points, bands at 4 k-points): 9 s on 4 vCPUs (Intel Xeon).", "Our DFT code, r²SCAN DFPT Γ-point phonons, permittivity and Born charges with their ground state (8 atoms, 128 k-points, further k-points of its own for the field's response): 27 s on 16 vCPUs (AMD EPYC).", "pydefect, finite-size charge corrections, 17 runs: 2 s each on 4 vCPUs, summing to 34 s.", "Its runs, timed or not, include those on the perfect crystal, and the semilocal search for the defect's structures."]}}